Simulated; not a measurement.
{"formula": "TmRh3C", "space_group": "Pm-3m", "property": "vacancy", "of": {"defect": "Tm vacancy", "charge": 0}, "method": {"name": "r²SCAN supercell, relaxed in a fixed cell", "program": "our DFT code", "known_error": "In 25 pure metals the vacancy's energy was 0.3 eV from the measured one on average and up to 1.1 eV off; no alloy or metallic compound was checked, and of magnetic compounds only two oxides, whose O vacancies were 0.3 and 0.9 eV too high."}, "notes": ["It is in a supercell of 60 atoms that repeats every 10.1 Å.", "The 4f electrons of Tm are held in the core, so their moments are left out, and their number can't change beside a vacancy.", "In the compound the chemical potential of Tm is at most its element's, and wherever it is lower, the vacancy costs less by as much.", "The remaining notes are on the crystal's structure and ground state.", "Tm is calculated as trivalent, with its 4f electrons held in the core, so their moment and levels are left out. Its PAW file is pslibrary's, regenerated with an added f projector that was set by agreement with VASP."], "caution": "Some of these results are doubtful; see the notes after them.", "values": {"formation_energy_with_its_atom_put_in_its_element_eV": 4.9, "the_same_with_no_atom_moved_eV": 5.03, "element_as": "hcp Tm (space group P6_3/mmc; taken without spin, though weak 5d moments would lower that metal by about 25 meV per atom in r²SCAN with 4f frozen)", "change_of_net_moment_without_4f_moments_muB": 0.0}, "structure": {"cell": {"a": 4.122}, "sites": [["Tm", "1a", 0, 0, 0], ["Rh", "3c", 0, 0.5, 0.5], ["C", "1b", 0.5, 0.5, 0.5]], "relaxed_in": "r²SCAN", "starting_structure": "a calculated one from the Materials Project"}, "ground_state": {"method": "r²SCAN", "program": "our DFT code", "energy_above_hull_meV_per_atom": 30, "magnetic_order_without_4f_moments": "none"}, "notes_on_the_results": {"notes": ["Relaxing moves the nearest atoms: 12 Rh by 0.01 Å outwards.", "The defect shifts the Fermi level of so small a cell, so the energy can lie 0.5 eV above a lone defect's.", "A learned potential (PET-OMat) gave DFT its first guess, and found no other low minimum by pushing the atoms around this vacancy."]}, "run_times": {"this_property": ["The learned potential PET-OMat, relaxations of a supercell with a vacancy (59 atoms, 1 defect position): 36 s on 16 vCPUs (AMD EPYC).", "Our DFT code, r²SCAN relaxation in a fixed cell, 2 runs (3×3×3 k-mesh, 4 steps): 31 s (60 atoms) and 34 s (59 atoms) on 16 vCPUs (AMD EPYC).", "Our DFT code, r²SCAN single point, 4 runs (59 atoms): from 29 s (3×3×3 k-mesh) to 2.0 min (192 k-points) on 16 vCPUs (AMD EPYC), summing to 4.5 min.", "Our DFT code, r²SCAN single point, 2 runs (5 atoms): 8 s (324 k-points) and 29 s (2,304 k-points) on 4 vCPUs (AMD EPYC).", "Together these used 1.7 vCPU-hours.", "Its runs, timed or not, include those on the perfect crystal, but not any shared ones behind its element's energy."]}}